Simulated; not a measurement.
{"formula": "C7H6Cl3NO", "space_group": "P2_12_12_1", "property": "electric field gradients and quadrupole couplings", "method": {"name": "r²SCAN+rVV10", "program": "dft", "known_error": "In our tests on 74 crystals, 83 quadrupole couplings of various elements lay typically 10% from the measured ones, and within 25% four times in five, though small ones can be far off."}, "notes": ["The gradients are for atoms at rest. Vzz is the tensor's principal value of largest size. A coupling is the size of eQVzz/h, for the isotope's tabulated quadrupole moment Q (Stone, IAEA, INDC(NDS)-0833, 2021). A site's number counts its element's sites in the structure's order.", "Our tests had no ²H, and no ¹⁴N in a molecule. Where water or a CH₃, NH₃ or NH₄ group turns, a measured coupling is an average, and can be far smaller.", "The remaining notes are on the crystal's structure and ground state.", "In a crystal of molecules, the gap in r²SCAN+rVV10 was typically 35 to 45% narrower than by G₀W₀ in our tests."], "values": {"sites": {"C1": {"Vzz_1e21_V_per_m2": 1.77, "asymmetry": 0.21}, "C2": {"Vzz_1e21_V_per_m2": 2.47, "asymmetry": 0.35}, "C3": {"Vzz_1e21_V_per_m2": -2.96, "asymmetry": 0.17}, "C4": {"Vzz_1e21_V_per_m2": 3.75, "asymmetry": 0.07}, "C5": {"Vzz_1e21_V_per_m2": 2.23, "asymmetry": 0.38}, "C6": {"Vzz_1e21_V_per_m2": -2.79, "asymmetry": 0.34}, "C7": {"Vzz_1e21_V_per_m2": 3.32, "asymmetry": 0.53}, "H1": {"Vzz_1e21_V_per_m2": 2.77, "asymmetry": 0.09, "isotope": "2H", "quadrupole_coupling_size_MHz": 0.191, "highest_NQR_line_MHz": 0.148}, "H2": {"Vzz_1e21_V_per_m2": 2.75, "asymmetry": 0.08, "isotope": "2H", "quadrupole_coupling_size_MHz": 0.19, "highest_NQR_line_MHz": 0.146}, "H3": {"Vzz_1e21_V_per_m2": 2.78, "asymmetry": 0.08, "isotope": "2H", "quadrupole_coupling_size_MHz": 0.192, "highest_NQR_line_MHz": 0.148}, "H4": {"Vzz_1e21_V_per_m2": 3.01, "asymmetry": 0.06, "isotope": "2H", "quadrupole_coupling_size_MHz": 0.208, "highest_NQR_line_MHz": 0.159}, "H5": {"Vzz_1e21_V_per_m2": 2.94, "asymmetry": 0.06, "isotope": "2H", "quadrupole_coupling_size_MHz": 0.203, "highest_NQR_line_MHz": 0.156}, "H6": {"Vzz_1e21_V_per_m2": 2.88, "asymmetry": 0.09, "isotope": "2H", "quadrupole_coupling_size_MHz": 0.199, "highest_NQR_line_MHz": 0.153}, "O": {"Vzz_1e21_V_per_m2": -16.6, "asymmetry": 0.1, "isotope": "17O", "quadrupole_coupling_size_MHz": 10.3, "highest_NQR_line_MHz": 3.08}, "N": {"Vzz_1e21_V_per_m2": -5.05, "asymmetry": 0.25, "isotope": "14N", "quadrupole_coupling_size_MHz": 2.49, "highest_NQR_line_MHz": 2.03}, "Cl1": {"Vzz_1e21_V_per_m2": 38.3, "asymmetry": 0.05, "Vzz_axis": "towards a neighbouring C", "isotope": "35Cl", "quadrupole_coupling_size_MHz": 75.6, "highest_NQR_line_MHz": 37.8}, "Cl2": {"Vzz_1e21_V_per_m2": 39.8, "asymmetry": 0.07, "Vzz_axis": "towards a neighbouring C", "isotope": "35Cl", "quadrupole_coupling_size_MHz": 78.6, "highest_NQR_line_MHz": 39.3}, "Cl3": {"Vzz_1e21_V_per_m2": 39.1, "asymmetry": 0.07, "Vzz_axis": "towards a neighbouring C", "isotope": "35Cl", "quadrupole_coupling_size_MHz": 77.1, "highest_NQR_line_MHz": 38.6}}}, "structure": {"cell": {"a": 6.385, "b": 11.205, "c": 12.32}, "sites": [["C", "4a", -0.0003, 0.1181, 0.0327], ["C", "4a", 0.0143, 0.1873, 0.9392], ["C", "4a", 0.0469, 0.7739, 0.8002], ["C", "4a", 0.0445, 0.4932, 0.1124], ["C", "4a", 0.1511, 0.6544, 0.6297], ["C", "4a", 0.1736, 0.5439, 0.48], ["C", "4a", 0.201, 0.6871, 0.7387], ["H", "4a", 0.0019, 0.5584, 0.0508], ["H", "4a", 0.0822, 0.929, 0.3775], ["H", "4a", 0.0707, 0.5384, 0.1894], ["H", "4a", 0.1034, 0.119, 0.1016], ["H", "4a", 0.1323, 0.2533, 0.9217], ["H", "4a", 0.2332, 0.4753, 0.427], ["O", "4a", 0.1471, 0.3493, 0.2892], ["N", "4a", 0.2345, 0.4337, 0.076], ["Cl", "4a", 0.0601, 0.9178, 0.7369], ["Cl", "4a", 0.1259, 0.7884, 0.9368], ["Cl", "4a", 0.2151, 0.2194, 0.7018]], "relaxed_in": "r²SCAN+rVV10", "starting_structure": "a measured one from the Crystallography Open Database"}, "ground_state": {"method": "r²SCAN+rVV10", "program": "dft", "energy_above_hull_meV_per_atom": 325, "magnetic_order": "none"}, "notes_on_the_results": {"notes": ["By Löwdin's projections, Cl1's p orbital along the axis of Vzz holds 1.24 electrons, and the two across it 1.94 each on average; Cl2's p orbital along the axis of Vzz holds 1.22 electrons, and the two across it 1.94 each on average; Cl3's p orbital along the axis of Vzz holds 1.22 electrons, and the two across it 1.93 each on average. These counts move charge from anions to cations, so they compare only between sites with like neighbours, and to about 0.03 electron. In our tests such counts followed large changes of a gradient, but not always those of about 10%.", "The remaining notes are on the crystal's structure and ground state.", "Its volume ends 6% smaller than in the measured structure from which it began. The calculation leaves out thermal and zero-point expansion."]}, "run_times": {"this_property": ["r²SCAN+rVV10 single point with electric field gradients (72 atoms, 54 k-points): 58 s on 16 vCPUs (Intel Xeon).", "r²SCAN+rVV10 single point (72 atoms, 54 k-points): 36 s on 16 vCPUs (AMD EPYC).", "Together these used 25 vCPU-minutes."]}}